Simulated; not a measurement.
{"formula": "TiTaMn4", "space_group": "F-43m", "property": "electric field gradients and quadrupole couplings", "method": {"name": "r²SCAN", "program": "dft", "known_error": "In our tests on 74 crystals, none a known magnet or with a U, 83 quadrupole couplings lay typically 10% from the measured ones, but small ones can be far off, and in four salts with nearly degenerate d orbitals Fe's Mössbauer splittings were mostly 1.6 to 3 times too large."}, "notes": ["The gradients are for atoms at rest. Vzz is the tensor's principal value of largest size. A coupling is the size of eQVzz/h, for the isotope's tabulated quadrupole moment Q (Stone, IAEA, INDC(NDS)-0833, 2021).", "Spin–orbit coupling is left out, which can move the gradients at and beside Ta. In our tests it moved some heavy elements' by next to nothing, and Bi's in Bi₂Se₃ by over half.", "The gradients are those of the magnetic state, whose order, uneven filling of the orbitals or slight distortion can give a site a gradient or an asymmetry that the structure's symmetry forbids. Where it makes a site's atoms differ, the largest is given. An NQR line leaves out the hyperfine field of that order, which would split it.", "The remaining notes are on the crystal's structure and ground state.", "r²SCAN can give a metal moments that are too large, or that the real one lacks, and can choose the wrong order."], "caution": "Some of these results are doubtful; see the notes after them.", "values": {"sites": {"Ti": {"Vzz_1e21_V_per_m2": 1.02, "asymmetry": 0.0, "isotope": "49Ti", "quadrupole_coupling_size_MHz": 6.08, "highest_NQR_line_MHz": 1.3}, "Ta": {"Vzz_1e21_V_per_m2": -1.04, "asymmetry": 0.0, "isotope": "181Ta", "quadrupole_coupling_size_MHz": 79.8, "highest_NQR_line_MHz": 17.1}, "Mn": {"Vzz_1e21_V_per_m2": -1.78, "asymmetry": 0.06, "Vzz_axis": "at 50° to its shortest bond (to Mn)", "isotope": "55Mn", "quadrupole_coupling_size_MHz": 14.2, "highest_NQR_line_MHz": 4.27}}}, "structure": {"cell": {"a": 6.881}, "sites": [["Ti", "4a", 0, 0, 0], ["Ta", "4c", 0.25, 0.25, 0.25], ["Mn", "16e", 0.6254, 0.6254, 0.6254]], "relaxed_in": "r²SCAN", "starting_structure": "a calculated one from the Alexandria database"}, "ground_state": {"method": "r²SCAN", "program": "dft", "energy_above_hull_meV_per_atom": 46, "magnetic_order": "antiferromagnetic"}, "notes_on_the_results": {"notes": ["Among the atoms of Mn, Vzz lies along 4 different directions.", "By Löwdin's projections, Mn's d orbitals hold 5.86 electrons, and dxy + dx²−y² − (dxz + dyz)/2 − dz² is −0.08, with z along the axis of Vzz. These counts move charge from anions to cations, so they compare only between sites with like neighbours, and to about 0.03 electron. A positive imbalance makes Vzz more positive, but uneven p orbitals, which aren't counted, often outweigh it.", "At Ti and Ta, a coarser mesh of k-points may change the gradient by up to a quarter, or by 0.04 × 10²¹ V/m² where it is small.", "The remaining notes are on the crystal's structure and ground state.", "In its magnetic order, a distortion strains the crystal by up to 1.0% and shifts atoms by up to 0.03 Å, which is averaged out in the structure that is given."]}, "run_times": {"this_property": ["r²SCAN single point with electric field gradients, 2 runs (12 atoms, spin-polarised): 29 s (490 k-points) and 51 s (1,134 k-points) on 16 vCPUs (AMD EPYC).", "r²SCAN single point (12 atoms, 500 k-points, spin-polarised): 30 s on 16 vCPUs (AMD EPYC).", "Together these used 29 vCPU-minutes."]}}